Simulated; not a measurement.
{"pair": "He–Fe", "atomic_numbers": [2, 26], "series": ["Short-range repulsion between He and another atom", "Short-range repulsion between Fe and another atom"], "about": "The energy of two neutral atoms as they're pushed together, over that of the separate atoms in the same method. It sets how an ion scatters and slows in plasma etching, sputtering and implantation. Each value is that of the lowest electronic state found with the nuclei at rest. A real collision can be too fast to stay in that state, and can eject electrons, and in a solid the neighbours change the last few eV.", "method": "All-electron calculations in PySCF, spin-unrestricted, with scalar relativity (spin-free X2C), Gaussian nuclei, density fitting and no spin–orbit coupling. The basis is Dyall's uncontracted all-electron triple-zeta one, to which we added even-tempered diffuse functions, and d and f functions in its gaps. It has no counterpoise correction. Of the functionals, r²SCAN is the main one, and only ωB97M-V has a term for dispersion.", "search": "At each distance r²SCAN searched the spins and the numbers of filled σ, π, δ and φ orbitals, in the like double-zeta basis, with real orbitals and the symmetry C2v. It moved one electron at a time, tried the neighbouring distances' configurations and orbitals, and tried opposite spins on the two atoms. The other methods ranked up to twelve of its configurations within 2 eV of its lowest, in that basis. Its own lowest few and each of theirs were then run in the triple-zeta basis, where each method gives its lowest. They all start from r²SCAN's orbitals, so they can miss a state that it puts higher or lacks, as where Hartree–Fock would part the two spins further, or slide into another of the same symmetry. No solution's stability was tested, so one may be a saddle point, and too high. For each free atom, up to eight within 2 eV were run in every method. A d-block atom was also run from every high-spin filling of its s and d orbitals, and of their hybrids. Under about 100 eV, Hartree–Fock then made a like search of its own for the pair, and gives the lower of its two results. MP2 and CCSD(T) weren't run on that search's states.", "correlated_methods": "CCSD(T) is unrestricted MP2 in the triple-zeta basis, plus the difference between CCSD(T) and MP2 in the double-zeta one, without its highest empty orbitals. For the pair it's the lowest over the configurations that are lowest in r²SCAN, ωB97M-V or MP2. A run with an amplitude over 0.6 has broken down, and isn't counted, for the pair or for an atom. CCSD(T) also needs the same Hartree–Fock determinant in both bases. So under 100 eV it isn't given where a jump in the difference between their MP2 correlation energies suggests otherwise, as at about 0.2% of points. MP2 and CCSD(T) correlate all 28 electrons.", "formulas": "ZBL, Kr–C and Molière aren't calculations of this pair. They're the general screened Coulomb formulas that simulators of sputtering and implantation use, with the last two on Firsov's screening length, as in SDTrimSP's manual (Mutzke et al., report IPP 2019-02).", "numerical_checks": "A sample of 89 pairs was searched again, about twice as widely. Atoms with open d shells are the hardest to search, and there is one such atom in 39 of those pairs, and two in 14. Of the sample's 1845 distances, the second search was over 0.05 eV lower at 5 (at worst by 0.08 eV, for Mg–La at 2.2 Å, or 4% of its energy of 2.11 eV), and the first at 4 (at worst by 0.12 eV, for Br–Zr at 2 Å, or 7.1% of its energy of -1.67 eV). At 24 test geometries of 12 pairs, a much finer grid, exact integrals on the same density, and dropping fewer nearly dependent functions each moved r²SCAN's repulsion by at most 0.004 eV, and at most 0.7%.", "lab_check": "This sort of pair hasn't been checked against measurements, which we have only for pairs of noble gases. Pairs of noble gases missed our check against 26 curves of 14 pairs, which were fitted to the scattering of fast beams between 1954 and 1974, and mostly come from one review (Leonas, Sov. Phys. Usp. 15, 266 (1973)). At the middles of those curves, from 0.4 to 78 eV, r²SCAN's closest approach is off by a mean 5.4% (the mark was 5%, the signed mean is +3.7% and the worst 13%), CCSD(T)'s by 5.4% and the ZBL formula's by 9.7%. In its changes between pairs, of a mean 0.61 Å, r²SCAN is off by 21% (the mark was a third), with the right sign in 219 of the 222 over 0.1 Å.", "free_atoms_in_r²SCAN": {"He": {"spin": 0, "highest_filled_level_eV": -16.54}, "Fe": {"spin": 4, "highest_filled_level_eV": -4.53}}, "energies_eV": [{"distance_Å": 0.05, "r²SCAN": 10375.7, "LDA": 10373.9, "PBE0": 10375.7, "ωB97M-V": 10377.0, "Hartree–Fock": 10381.4, "MP2": 10375.0, "CCSD(T)": 10377.1, "ZBL": 10407.1, "Kr–C": 10635.2, "Molière": 10117.7}, {"distance_Å": 0.07, "r²SCAN": 6554.0, "LDA": 6551.9, "PBE0": 6553.8, "ωB97M-V": 6554.9, "Hartree–Fock": 6559.4, "MP2": 6552.9, "CCSD(T)": 6554.9, "ZBL": 6568.3, "Kr–C": 6724.0, "Molière": 6397.1}, {"distance_Å": 0.1, "r²SCAN": 3871.0, "LDA": 3868.6, "PBE0": 3870.7, "ωB97M-V": 3871.6, "Hartree–Fock": 3876.1, "MP2": 3869.6, "CCSD(T)": 3871.7, "ZBL": 3878.9, "Kr–C": 3973.0, "Molière": 3790.4}, {"distance_Å": 0.125, "r²SCAN": 2726.6, "LDA": 2723.9, "PBE0": 2726.3, "ωB97M-V": 2727.1, "Hartree–Fock": 2731.6, "MP2": 2725.3, "CCSD(T)": 2727.3, "ZBL": 2721.9, "Kr–C": 2789.5, "Molière": 2666.8}, {"distance_Å": 0.15, "r²SCAN": 2017.9, "LDA": 2015.0, "PBE0": 2017.3, "ωB97M-V": 2018.1, "Hartree–Fock": 2021.4, "MP2": 2016.9, "CCSD(T)": 2018.3, "ZBL": 2003.9, "Kr–C": 2057.0, "Molière": 1969.4}, {"distance_Å": 0.2, "r²SCAN": 1199.6, "LDA": 1196.7, "PBE0": 1198.9, "ωB97M-V": 1199.6, "Hartree–Fock": 1202.7, "MP2": 1199.2, "CCSD(T)": 1199.9, "ZBL": 1191.5, "Kr–C": 1232.2, "Molière": 1183.3}, {"distance_Å": 0.25, "r²SCAN": 754.6, "LDA": 752.1, "PBE0": 754.0, "ωB97M-V": 754.5, "Hartree–Fock": 757.2, "MP2": 754.1, "CCSD(T)": 754.7, "ZBL": 767.3, "Kr–C": 803.1, "Molière": 776.4}, {"distance_Å": 0.3, "r²SCAN": 492.2, "LDA": 490.1, "PBE0": 491.7, "ωB97M-V": 492.0, "Hartree–Fock": 494.5, "MP2": 491.6, "CCSD(T)": 492.2, "ZBL": 520.9, "Kr–C": 553.0, "Molière": 541.2}, {"distance_Å": 0.35, "r²SCAN": 331.6, "LDA": 329.6, "PBE0": 331.1, "ωB97M-V": 331.5, "Hartree–Fock": 333.8, "MP2": 331.0, "CCSD(T)": 331.6, "ZBL": 367.4, "Kr–C": 395.7, "Molière": 394.3}, {"distance_Å": 0.4, "r²SCAN": 230.4, "LDA": 228.4, "PBE0": 229.9, "ωB97M-V": 230.3, "Hartree–Fock": 232.7, "MP2": 229.7, "CCSD(T)": 230.4, "ZBL": 267.0, "Kr–C": 291.5, "Molière": 297.1}, {"distance_Å": 0.45, "r²SCAN": 164.8, "LDA": 162.7, "PBE0": 164.3, "ωB97M-V": 164.7, "Hartree–Fock": 167.2, "MP2": 164.1, "CCSD(T)": 164.8, "ZBL": 198.7, "Kr–C": 219.5, "Molière": 229.6}, {"distance_Å": 0.5, "r²SCAN": 121.0, "LDA": 118.9, "PBE0": 120.5, "ωB97M-V": 121.0, "Hartree–Fock": 123.7, "MP2": 120.4, "CCSD(T)": 121.1, "ZBL": 150.8, "Kr–C": 168.3, "Molière": 181.1}, {"distance_Å": 0.6, "r²SCAN": 69.38, "LDA": 67.15, "PBE0": 69.02, "ωB97M-V": 69.45, "Hartree–Fock": 72.66, "MP2": 68.83, "CCSD(T)": 69.68, "ZBL": 91.16, "Kr–C": 103.3, "Molière": 117.6}, {"distance_Å": 0.7, "r²SCAN": 41.62, "LDA": 39.49, "PBE0": 41.48, "ωB97M-V": 41.82, "Hartree–Fock": 45.45, "MP2": 41.24, "CCSD(T)": 42.15, "ZBL": 57.91, "Kr–C": 66.35, "Molière": 79.55}, {"distance_Å": 0.8, "r²SCAN": 25.44, "LDA": 23.35, "PBE0": 25.34, "ωB97M-V": 25.58, "Hartree–Fock": 29.32, "MP2": 25.2, "CCSD(T)": 25.97, "ZBL": 38.2, "Kr–C": 44.13, "Molière": 55.29}, {"distance_Å": 0.9, "r²SCAN": 15.62, "LDA": 13.67, "PBE0": 15.58, "ωB97M-V": 15.74, "Hartree–Fock": 19.27, "MP2": 15.69, "CCSD(T)": 16.15, "ZBL": 25.95, "Kr–C": 30.2, "Molière": 39.17}, {"distance_Å": 1.0, "r²SCAN": 9.691, "LDA": 7.898, "PBE0": 9.712, "ωB97M-V": 9.799, "Hartree–Fock": 13.0, "MP2": 9.834, "CCSD(T)": 10.2, "ZBL": 18.04, "Kr–C": 21.15, "Molière": 28.14}, {"distance_Å": 1.1, "r²SCAN": 6.163, "LDA": 4.553, "PBE0": 6.223, "ωB97M-V": 6.269, "Hartree–Fock": 9.05, "MP2": 6.203, "CCSD(T)": 6.643, "ZBL": 12.78, "Kr–C": 15.1, "Molière": 20.44}, {"distance_Å": 1.2, "r²SCAN": 4.091, "LDA": 2.686, "PBE0": 4.171, "ωB97M-V": 4.191, "Hartree–Fock": 6.193, "MP2": 4.052, "CCSD(T)": 4.556, "ZBL": 9.203, "Kr–C": 10.95, "Molière": 14.98}, {"distance_Å": 1.3, "r²SCAN": 2.844, "LDA": 1.697, "PBE0": 2.981, "ωB97M-V": 2.981, "Hartree–Fock": 4.373, "MP2": 2.775, "CCSD(T)": 3.359, "ZBL": 6.717, "Kr–C": 8.039, "Molière": 11.06}, {"distance_Å": 1.4, "r²SCAN": 1.908, "LDA": 1.212, "PBE0": 2.143, "ωB97M-V": 2.288, "Hartree–Fock": 3.201, "MP2": 1.954, "CCSD(T)": 2.538, "ZBL": 4.963, "Kr–C": 5.968, "Molière": 8.213}, {"distance_Å": 1.5, "r²SCAN": 1.346, "LDA": 0.875, "PBE0": 1.572, "ωB97M-V": 1.694, "Hartree–Fock": 2.429, "MP2": 1.484, "CCSD(T)": 1.924, "ZBL": 3.707, "Kr–C": 4.47, "Molière": 6.131}, {"distance_Å": 1.6, "r²SCAN": 1.003, "LDA": 0.587, "PBE0": 1.217, "ωB97M-V": 1.315, "Hartree–Fock": 1.901, "MP2": 1.217, "CCSD(T)": 1.517, "ZBL": 2.797, "Kr–C": 3.373, "Molière": 4.597}, {"distance_Å": 1.8, "r²SCAN": 0.585, "LDA": 0.31, "PBE0": 0.803, "ωB97M-V": 0.875, "Hartree–Fock": 1.24, "MP2": 0.966, "CCSD(T)": 1.008, "ZBL": 1.636, "Kr–C": 1.954, "Molière": 2.614}, {"distance_Å": 2.0, "r²SCAN": 0.376, "LDA": 0.188, "PBE0": 0.556, "ωB97M-V": 0.607, "Hartree–Fock": 0.841, "MP2": 0.633, "CCSD(T)": 0.715, "ZBL": 0.989, "Kr–C": 1.153, "Molière": 1.505}, {"distance_Å": 2.2, "r²SCAN": 0.251, "LDA": 0.115, "PBE0": 0.387, "ωB97M-V": 0.407, "Hartree–Fock": 0.573, "MP2": 0.505, "CCSD(T)": 0.482, "ZBL": 0.616, "Kr–C": 0.69, "Molière": 0.875}, {"distance_Å": 2.4, "r²SCAN": 0.169, "LDA": 0.064, "PBE0": 0.26, "ωB97M-V": 0.26, "Hartree–Fock": 0.386, "MP2": 0.299, "CCSD(T)": 0.292, "ZBL": 0.393, "Kr–C": 0.417, "Molière": 0.513}, {"distance_Å": 2.6, "r²SCAN": 0.113, "LDA": 0.036, "PBE0": 0.163, "ωB97M-V": 0.159, "Hartree–Fock": 0.256, "MP2": 0.185, "CCSD(T)": 0.183, "ZBL": 0.256, "Kr–C": 0.254, "Molière": 0.303}, {"distance_Å": 2.8, "r²SCAN": 0.075, "LDA": 0.015, "PBE0": 0.097, "ωB97M-V": 0.093, "Hartree–Fock": 0.168, "MP2": 0.111, "CCSD(T)": 0.11, "ZBL": 0.171, "Kr–C": 0.156, "Molière": 0.18}, {"distance_Å": 3.0, "r²SCAN": 0.049, "LDA": 0.003, "PBE0": 0.056, "ωB97M-V": 0.053, "Hartree–Fock": 0.109, "MP2": 0.064, "CCSD(T)": 0.064, "ZBL": 0.115, "Kr–C": 0.096, "Molière": 0.108}], "closest_approach": {"about": "The turning point of a head-on collision with that energy in the centre-of-mass frame, by interpolating each method's energies.", "values": [{"energy_eV": 1, "distance_Å": {"r²SCAN": 1.601, "LDA": 1.46, "PBE0": 1.69, "ωB97M-V": 1.731, "Hartree–Fock": 1.91, "MP2": 1.775, "CCSD(T)": 1.804, "ZBL": 1.996, "Kr–C": 2.055, "Molière": 2.151}, "formulas'_errors_in_%_of_r²SCAN's_distance": {"ZBL": 24.6, "Kr–C": 28.4, "Molière": 34.3}, "of_the_methods_but_Hartree–Fock": {"spread_in_%_of_r²SCAN's_distance": 21.5, "against_ZBL": "all stop the atoms closer together"}}, {"energy_eV": 3, "distance_Å": {"r²SCAN": 1.286, "LDA": 1.178, "PBE0": 1.298, "ωB97M-V": 1.298, "Hartree–Fock": 1.422, "MP2": 1.279, "CCSD(T)": 1.34, "ZBL": 1.575, "Kr–C": 1.642, "Molière": 1.751}, "formulas'_errors_in_%_of_r²SCAN's_distance": {"ZBL": 22.5, "Kr–C": 27.7, "Molière": 36.2}, "of_the_methods_but_Hartree–Fock": {"spread_in_%_of_r²SCAN's_distance": 12.6, "against_ZBL": "all stop the atoms closer together"}}, {"energy_eV": 10, "distance_Å": {"r²SCAN": 0.993, "LDA": 0.957, "PBE0": 0.994, "ωB97M-V": 0.996, "Hartree–Fock": 1.073, "MP2": 0.996, "CCSD(T)": 1.005, "ZBL": 1.174, "Kr–C": 1.229, "Molière": 1.334}, "formulas'_errors_in_%_of_r²SCAN's_distance": {"ZBL": 18.2, "Kr–C": 23.7, "Molière": 34.3}, "of_the_methods_but_Hartree–Fock": {"spread_in_%_of_r²SCAN's_distance": 4.8, "against_ZBL": "all stop the atoms closer together"}}, {"energy_eV": 30, "distance_Å": {"r²SCAN": 0.766, "LDA": 0.752, "PBE0": 0.765, "ωB97M-V": 0.767, "Hartree–Fock": 0.795, "MP2": 0.764, "CCSD(T)": 0.77, "ZBL": 0.862, "Kr–C": 0.902, "Molière": 0.98}, "formulas'_errors_in_%_of_r²SCAN's_distance": {"ZBL": 12.5, "Kr–C": 17.7, "Molière": 27.9}, "of_the_methods_but_Hartree–Fock": {"spread_in_%_of_r²SCAN's_distance": 2.3, "against_ZBL": "all stop the atoms closer together"}}, {"energy_eV": 100, "distance_Å": {"r²SCAN": 0.533, "LDA": 0.529, "PBE0": 0.532, "ωB97M-V": 0.533, "Hartree–Fock": 0.538, "MP2": 0.532, "CCSD(T)": 0.533, "ZBL": 0.581, "Kr–C": 0.607, "Molière": 0.64}, "formulas'_errors_in_%_of_r²SCAN's_distance": {"ZBL": 9.0, "Kr–C": 13.9, "Molière": 20.2}, "of_the_methods_but_Hartree–Fock": {"spread_in_%_of_r²SCAN's_distance": 0.8, "against_ZBL": "all stop the atoms closer together"}}, {"energy_eV": 300, "distance_Å": {"r²SCAN": 0.3634, "LDA": 0.3625, "PBE0": 0.3631, "ωB97M-V": 0.3633, "Hartree–Fock": 0.3644, "MP2": 0.3631, "CCSD(T)": 0.3634, "ZBL": 0.3813, "Kr–C": 0.3951, "Molière": 0.3982}, "formulas'_errors_in_%_of_r²SCAN's_distance": {"ZBL": 4.9, "Kr–C": 8.7, "Molière": 9.6}, "of_the_methods_but_Hartree–Fock": {"spread_in_%_of_r²SCAN's_distance": 0.2, "against_ZBL": "all stop the atoms closer together"}}, {"energy_eV": 1000, "distance_Å": {"r²SCAN": 0.2191, "LDA": 0.2188, "PBE0": 0.219, "ωB97M-V": 0.2191, "Hartree–Fock": 0.2194, "MP2": 0.219, "CCSD(T)": 0.2191, "ZBL": 0.2191, "Kr–C": 0.2234, "Molière": 0.219}, "formulas'_errors_in_%_of_r²SCAN's_distance": {"ZBL": 0.0, "Kr–C": 2.0, "Molière": -0.1}, "of_the_methods_but_Hartree–Fock": {"spread_in_%_of_r²SCAN's_distance": 0.1, "against_ZBL": "they disagree on the sign"}}, {"energy_eV": 3000, "distance_Å": {"r²SCAN": 0.1178, "LDA": 0.1177, "PBE0": 0.1178, "ωB97M-V": 0.1178, "Hartree–Fock": 0.1179, "MP2": 0.1177, "CCSD(T)": 0.1178, "ZBL": 0.1177, "Kr–C": 0.1195, "Molière": 0.1162}, "formulas'_errors_in_%_of_r²SCAN's_distance": {"ZBL": 0.0, "Kr–C": 1.5, "Molière": -1.4}, "of_the_methods_but_Hartree–Fock": {"spread_in_%_of_r²SCAN's_distance": 0.1, "against_ZBL": "they disagree on the sign"}}]}, "momentum_transfer_cross_section": {"about": "The classical scattering integral of 1 − cos θ over the impact area, at that energy in the centre-of-mass frame, by our own quadrature. A calculated curve counts only where it's positive, so the pair's attraction is left out. The nuclear stopping is the energy that the moving atom loses to one at rest, integrated over the impact area, and so is that area times half its loss in a head-on collision. It's for the elements' mean masses, and leaves out electronic stopping.", "values": [{"energy_eV": 100, "area_Å²": {"r²SCAN": 1.14, "LDA": 1.12, "PBE0": 1.14, "ωB97M-V": 1.14, "Hartree–Fock": 1.19, "MP2": 1.14, "CCSD(T)": 1.15, "ZBL": 1.39, "Kr–C": 1.52, "Molière": 1.75}, "formulas'_errors_in_%_of_r²SCAN's_area": {"ZBL": 21.3, "Kr–C": 32.9, "Molière": 53.1}, "nuclear_stopping": {"He on Fe": {"energy_in_the_laboratory_eV": 107, "eV_Å²": {"r²SCAN": 15.3, "ZBL": 18.6}}, "Fe on He": {"energy_in_the_laboratory_eV": 1495, "eV_Å²": {"r²SCAN": 213.0, "ZBL": 259.0}}}}, {"energy_eV": 300, "area_Å²": {"r²SCAN": 0.554, "LDA": 0.55, "PBE0": 0.552, "ωB97M-V": 0.553, "Hartree–Fock": 0.558, "MP2": 0.552, "CCSD(T)": 0.553, "ZBL": 0.634, "Kr–C": 0.688, "Molière": 0.733}, "formulas'_errors_in_%_of_r²SCAN's_area": {"ZBL": 14.4, "Kr–C": 24.1, "Molière": 32.4}, "nuclear_stopping": {"He on Fe": {"energy_in_the_laboratory_eV": 322, "eV_Å²": {"r²SCAN": 22.2, "ZBL": 25.4}}, "Fe on He": {"energy_in_the_laboratory_eV": 4486, "eV_Å²": {"r²SCAN": 310.0, "ZBL": 355.0}}}}, {"energy_eV": 1000, "area_Å²": {"r²SCAN": 0.221, "LDA": 0.22, "PBE0": 0.221, "ωB97M-V": 0.221, "Hartree–Fock": 0.221, "MP2": 0.221, "CCSD(T)": 0.221, "ZBL": 0.23, "Kr–C": 0.244, "Molière": 0.24}, "formulas'_errors_in_%_of_r²SCAN's_area": {"ZBL": 4.3, "Kr–C": 10.3, "Molière": 8.8}, "nuclear_stopping": {"He on Fe": {"energy_in_the_laboratory_eV": 1072, "eV_Å²": {"r²SCAN": 29.5, "ZBL": 30.8}}, "Fe on He": {"energy_in_the_laboratory_eV": 14952, "eV_Å²": {"r²SCAN": 412.0, "ZBL": 430.0}}}}, {"energy_eV": 3000, "area_Å²": {"r²SCAN": 0.076, "LDA": 0.0759, "PBE0": 0.076, "ωB97M-V": 0.076, "Hartree–Fock": 0.0761, "MP2": 0.076, "CCSD(T)": 0.076, "ZBL": 0.0759, "Kr–C": 0.0787, "Molière": 0.0753}, "formulas'_errors_in_%_of_r²SCAN's_area": {"ZBL": -0.1, "Kr–C": 3.6, "Molière": -0.9}, "nuclear_stopping": {"He on Fe": {"energy_in_the_laboratory_eV": 3215, "eV_Å²": {"r²SCAN": 30.5, "ZBL": 30.5}}, "Fe on He": {"energy_in_the_laboratory_eV": 44857, "eV_Å²": {"r²SCAN": 426.0, "ZBL": 425.0}}}}]}, "electronic_states": {"about": "In r²SCAN. The screening is the energy as a share of the bare nuclei's repulsion. The spin is the excess of electrons with one spin over those with the other, or 2S. Where S² is well over S(S + 1), the determinant mixes several spin states, and its spin needn't be the true ground state's. Other methods' spins are given where their lowest configuration's differs. A dipole is positive if the second atom's end is. The next configuration's energy is over the lowest's, and is given only where one that was run lies within 1 eV. It has to differ in its numbers of σ, π, δ or φ electrons, or of doubly filled orbitals.", "values": [{"distance_Å": 0.05, "screening": 0.693, "electrons": "13 σ, 12 π, 3 δ", "spin": 2, "S²": 2.0, "highest_filled_level_eV": -4.49, "dipole_D": 0.63, "next_configuration_eV": 0.87, "starts_tried": 18}, {"distance_Å": 0.07, "screening": 0.613, "electrons": "13 σ, 12 π, 3 δ", "spin": 2, "S²": 2.0, "highest_filled_level_eV": -4.3, "dipole_D": 0.76, "starts_tried": 20}, {"distance_Å": 0.1, "screening": 0.517, "electrons": "13 σ, 12 π, 3 δ", "spin": 2, "S²": 2.0, "highest_filled_level_eV": -3.59, "dipole_D": 0.75, "starts_tried": 22}, {"distance_Å": 0.125, "screening": 0.455, "electrons": "13 σ, 12 π, 3 δ", "spin": 2, "S²": 2.0, "highest_filled_level_eV": -3.11, "dipole_D": 0.71, "starts_tried": 21}, {"distance_Å": 0.15, "screening": 0.404, "electrons": "13 σ, 12 π, 3 δ", "spin": 2, "S²": 2.0, "highest_filled_level_eV": -2.77, "dipole_D": 0.7, "next_configuration_eV": 0.17, "starts_tried": 21}, {"distance_Å": 0.2, "screening": 0.32, "electrons": "14 σ, 12 π, 2 δ", "spin": 2, "S²": 2.01, "highest_filled_level_eV": -5.08, "dipole_D": 1.19, "next_configuration_eV": 0.37, "starts_tried": 14}, {"distance_Å": 0.25, "screening": 0.252, "electrons": "14 σ, 12 π, 2 δ", "spin": 2, "S²": 2.01, "highest_filled_level_eV": -5.09, "dipole_D": 1.25, "next_configuration_eV": 0.65, "starts_tried": 14}, {"distance_Å": 0.3, "screening": 0.197, "electrons": "14 σ, 12 π, 2 δ", "spin": 2, "S²": 2.01, "highest_filled_level_eV": -5.13, "dipole_D": 1.36, "next_configuration_eV": 0.9, "starts_tried": 14}, {"distance_Å": 0.35, "screening": 0.155, "electrons": "14 σ, 12 π, 2 δ", "spin": 2, "S²": 2.01, "highest_filled_level_eV": -5.22, "dipole_D": 1.52, "starts_tried": 13}, {"distance_Å": 0.4, "screening": 0.123, "electrons": "14 σ, 12 π, 2 δ", "spin": 2, "S²": 2.01, "highest_filled_level_eV": -5.34, "dipole_D": 1.71, "starts_tried": 13}, {"distance_Å": 0.45, "screening": 0.099, "electrons": "14 σ, 12 π, 2 δ", "spin": 2, "S²": 2.01, "highest_filled_level_eV": -5.46, "dipole_D": 1.88, "starts_tried": 13}, {"distance_Å": 0.5, "screening": 0.0808, "electrons": "14 σ, 12 π, 2 δ", "spin": 2, "S²": 2.01, "highest_filled_level_eV": -5.53, "dipole_D": 2.02, "starts_tried": 13}, {"distance_Å": 0.6, "screening": 0.0556, "electrons": "14 σ, 12 π, 2 δ", "spin": 2, "S²": 2.01, "highest_filled_level_eV": -5.45, "dipole_D": 2.13, "starts_tried": 13}, {"distance_Å": 0.7, "screening": 0.0389, "electrons": "14 σ, 12 π, 2 δ", "spin": 0, "S²": 1.0, "highest_filled_level_eV": -5.52, "dipole_D": 1.97, "spin_in_other_methods": {"LDA": 2, "PBE0": 2, "ωB97M-V": 2, "Hartree–Fock": 2, "MP2": 2, "CCSD(T)": 2}, "starts_tried": 15}, {"distance_Å": 0.8, "screening": 0.0272, "electrons": "14 σ, 12 π, 2 δ", "spin": 2, "S²": 2.02, "highest_filled_level_eV": -4.86, "dipole_D": 1.63, "starts_tried": 17}, {"distance_Å": 0.9, "screening": 0.0188, "electrons": "14 σ, 12 π, 2 δ", "spin": 2, "S²": 2.06, "highest_filled_level_eV": -4.6, "dipole_D": 1.11, "starts_tried": 21}, {"distance_Å": 1.0, "screening": 0.0129, "electrons": "14 σ, 12 π, 2 δ", "spin": 2, "S²": 2.16, "highest_filled_level_eV": -4.39, "dipole_D": 0.42, "next_configuration_eV": 0.77, "starts_tried": 16}, {"distance_Å": 1.1, "screening": 0.00905, "electrons": "14 σ, 12 π, 2 δ", "spin": 2, "S²": 2.33, "highest_filled_level_eV": -4.23, "dipole_D": -0.33, "spin_in_other_methods": {"Hartree–Fock": 4}, "next_configuration_eV": 0.54, "starts_tried": 16}, {"distance_Å": 1.2, "screening": 0.00656, "electrons": "14 σ, 12 π, 2 δ", "spin": 2, "S²": 2.51, "highest_filled_level_eV": -4.12, "dipole_D": -0.96, "spin_in_other_methods": {"Hartree–Fock": 4}, "next_configuration_eV": 0.21, "starts_tried": 21}, {"distance_Å": 1.3, "screening": 0.00494, "electrons": "15 σ, 11 π, 2 δ", "spin": 4, "S²": 6.02, "highest_filled_level_eV": -3.99, "dipole_D": -2.41, "spin_in_other_methods": {"LDA": 2, "PBE0": 2, "ωB97M-V": 2, "CCSD(T)": 2}, "next_configuration_eV": 0.01, "starts_tried": 22}, {"distance_Å": 1.4, "screening": 0.00357, "electrons": "15 σ, 11 π, 2 δ", "spin": 4, "S²": 6.02, "highest_filled_level_eV": -3.99, "dipole_D": -2.32, "spin_in_other_methods": {"LDA": 2}, "next_configuration_eV": 0.09, "starts_tried": 22}, {"distance_Å": 1.5, "screening": 0.0027, "electrons": "15 σ, 11 π, 2 δ", "spin": 4, "S²": 6.02, "highest_filled_level_eV": -3.84, "dipole_D": -2.21, "next_configuration_eV": 0.06, "starts_tried": 26}, {"distance_Å": 1.6, "screening": 0.00214, "electrons": "15 σ, 11 π, 2 δ", "spin": 4, "S²": 6.02, "highest_filled_level_eV": -3.74, "dipole_D": -2.08, "next_configuration_eV": 0.01, "starts_tried": 26}, {"distance_Å": 1.8, "screening": 0.00141, "electrons": "15 σ, 10 π, 3 δ", "spin": 4, "S²": 6.02, "highest_filled_level_eV": -4.05, "dipole_D": -2.0, "next_configuration_eV": 0.06, "starts_tried": 24}, {"distance_Å": 2.0, "screening": 0.001, "electrons": "15 σ, 10 π, 3 δ", "spin": 4, "S²": 6.02, "highest_filled_level_eV": -4.07, "dipole_D": -1.63, "next_configuration_eV": 0.1, "starts_tried": 26}, {"distance_Å": 2.2, "screening": 0.000738, "electrons": "15 σ, 10 π, 3 δ", "spin": 4, "S²": 6.02, "highest_filled_level_eV": -4.15, "dipole_D": -1.28, "next_configuration_eV": 0.11, "starts_tried": 27}, {"distance_Å": 2.4, "screening": 0.000542, "electrons": "15 σ, 10 π, 3 δ", "spin": 4, "S²": 6.02, "highest_filled_level_eV": -4.24, "dipole_D": -0.97, "next_configuration_eV": 0.12, "starts_tried": 27}, {"distance_Å": 2.6, "screening": 0.000392, "electrons": "15 σ, 10 π, 3 δ", "spin": 4, "S²": 6.02, "highest_filled_level_eV": -4.31, "dipole_D": -0.71, "next_configuration_eV": 0.07, "starts_tried": 30}, {"distance_Å": 2.8, "screening": 0.00028, "electrons": "15 σ, 10 π, 3 δ", "spin": 4, "S²": 6.02, "highest_filled_level_eV": -4.37, "dipole_D": -0.52, "next_configuration_eV": 0.04, "starts_tried": 31}, {"distance_Å": 3.0, "screening": 0.000198, "electrons": "15 σ, 10 π, 3 δ", "spin": 4, "S²": 6.02, "highest_filled_level_eV": -4.41, "dipole_D": -0.37, "next_configuration_eV": 0.02, "starts_tried": 31}]}, "convergence_with_the_basis": [{"distance_Å": 0.125, "r²SCAN_eV": {"double_zeta": 2730.0, "triple_zeta": 2726.6, "quadruple_zeta": 2726.1}, "triple_over_quadruple_in_%": 0.0}, {"distance_Å": 0.35, "r²SCAN_eV": {"double_zeta": 334.4, "triple_zeta": 331.6, "quadruple_zeta": 330.9}, "triple_over_quadruple_in_%": 0.2}, {"distance_Å": 0.8, "r²SCAN_eV": {"double_zeta": 25.77, "triple_zeta": 25.44, "quadruple_zeta": 25.41}, "triple_over_quadruple_in_%": 0.1}, {"distance_Å": 1.3, "r²SCAN_eV": {"double_zeta": 2.865, "triple_zeta": 2.844, "quadruple_zeta": 2.84}, "triple_over_quadruple_in_%": 0.1}], "against_VASP": {"about": "How close VASP's PAW files can come. These are other runs than those above: r²SCAN without spin and with Fermi smearing of 0.3 eV, for the pair and its atoms, so that both codes treat spin and occupations alike. The values are free energies. VASP had its PBE-made files, a cubic box of 11 Å and the stated cutoff. Its error is against PySCF with all electrons, and includes those of its frozen cores, its overlapping spheres, its cutoff and its box, and that of PySCF's basis. The box's reached 3.5% in tests with Cs, at 3 eV. VASP's error is given as a percentage only where the all-electron repulsion is over 3 eV. A null is a run that didn't converge or finish, as VASP's may not where its spheres overlap far.", "values": [{"distance_Å": 0.45, "all_electrons_eV": 162.9, "VASP_eV": {"He and Fe at 400 eV": 162.3, "He and Fe_pv at 400 eV": 242.1, "He_GW and Fe_sv_GW at 900 eV": 234.0}, "error_in_%": {"He and Fe at 400 eV": -0.4, "He and Fe_pv at 400 eV": 48.6, "He_GW and Fe_sv_GW at 900 eV": 43.7}}, {"distance_Å": 0.5, "all_electrons_eV": 119.1, "VASP_eV": {"He and Fe at 400 eV": 124.2, "He and Fe_pv at 400 eV": 180.1, "He_GW and Fe_sv_GW at 900 eV": 169.7}, "error_in_%": {"He and Fe at 400 eV": 4.3, "He and Fe_pv at 400 eV": 51.2, "He_GW and Fe_sv_GW at 900 eV": 42.5}}, {"distance_Å": 0.6, "all_electrons_eV": 67.47, "VASP_eV": {"He and Fe at 400 eV": 73.27, "He and Fe_pv at 400 eV": 98.99, "He_GW and Fe_sv_GW at 900 eV": 90.9}, "error_in_%": {"He and Fe at 400 eV": 8.6, "He and Fe_pv at 400 eV": 46.7, "He_GW and Fe_sv_GW at 900 eV": 34.7}}, {"distance_Å": 0.7, "all_electrons_eV": 39.78, "VASP_eV": {"He and Fe at 400 eV": 42.86, "He and Fe_pv at 400 eV": 53.14, "He_GW and Fe_sv_GW at 900 eV": 49.3}, "error_in_%": {"He and Fe at 400 eV": 7.8, "He and Fe_pv at 400 eV": 33.6, "He_GW and Fe_sv_GW at 900 eV": 23.9}}, {"distance_Å": 0.8, "all_electrons_eV": 23.54, "VASP_eV": {"He and Fe at 400 eV": 24.67, "He and Fe_pv at 400 eV": 27.96, "He_GW and Fe_sv_GW at 900 eV": 26.78}, "error_in_%": {"He and Fe at 400 eV": 4.8, "He and Fe_pv at 400 eV": 18.7, "He_GW and Fe_sv_GW at 900 eV": 13.8}}, {"distance_Å": 0.9, "all_electrons_eV": 13.72, "VASP_eV": {"He and Fe at 400 eV": 14.06, "He and Fe_pv at 400 eV": 14.75, "He_GW and Fe_sv_GW at 900 eV": 14.58}, "error_in_%": {"He and Fe at 400 eV": 2.5, "He and Fe_pv at 400 eV": 7.5, "He_GW and Fe_sv_GW at 900 eV": 6.3}}, {"distance_Å": 1.0, "all_electrons_eV": 7.801, "VASP_eV": {"He and Fe at 400 eV": 7.988, "He and Fe_pv at 400 eV": 7.99, "He_GW and Fe_sv_GW at 900 eV": 7.98}, "error_in_%": {"He and Fe at 400 eV": 2.4, "He and Fe_pv at 400 eV": 2.4, "He_GW and Fe_sv_GW at 900 eV": 2.3}}, {"distance_Å": 1.1, "all_electrons_eV": 4.319, "VASP_eV": {"He and Fe at 400 eV": 4.501, "He and Fe_pv at 400 eV": 4.448, "He_GW and Fe_sv_GW at 900 eV": 4.362}, "error_in_%": {"He and Fe at 400 eV": 4.2, "He and Fe_pv at 400 eV": 3.0, "He_GW and Fe_sv_GW at 900 eV": 1.0}}, {"distance_Å": 1.2, "all_electrons_eV": 2.33, "VASP_eV": {"He and Fe at 400 eV": 2.485, "He and Fe_pv at 400 eV": 2.471, "He_GW and Fe_sv_GW at 900 eV": 2.358}}, {"distance_Å": 1.3, "all_electrons_eV": 1.238, "VASP_eV": {"He and Fe at 400 eV": 1.339, "He and Fe_pv at 400 eV": 1.337, "He_GW and Fe_sv_GW at 900 eV": 1.259}}, {"distance_Å": 1.4, "all_electrons_eV": 0.672, "VASP_eV": {"He and Fe at 400 eV": 0.728, "He and Fe_pv at 400 eV": 0.719, "He_GW and Fe_sv_GW at 900 eV": 0.684}}, {"distance_Å": 1.5, "all_electrons_eV": 0.4, "VASP_eV": {"He and Fe at 400 eV": 0.432, "He and Fe_pv at 400 eV": 0.428, "He_GW and Fe_sv_GW at 900 eV": 0.407}}, {"distance_Å": 1.6, "all_electrons_eV": 0.285, "VASP_eV": {"He and Fe at 400 eV": 0.303, "He and Fe_pv at 400 eV": 0.307, "He_GW and Fe_sv_GW at 900 eV": 0.292}}]}, "run_times": ["a free atom's levels in PySCF, in r²SCAN and then Hartree–Fock, to choose its frozen core, 2 runs (1 atoms): 2 to 9 s each on 16 vCPUs (AMD EPYC).", "all-electron runs of a free atom in PySCF: a search of its configurations in r²SCAN, and then LDA, PBE0, ωB97M-V, Hartree–Fock, MP2 and CCSD(T), 2 runs (1 atoms): 6 to 132 s each on 16 vCPUs (AMD EPYC).", "all-electron runs of the pair at each distance in PySCF: a search of its configurations in r²SCAN, and then LDA, PBE0, ωB97M-V, Hartree–Fock, MP2 and CCSD(T) (2 atoms): 1,763 s on 16 vCPUs (AMD EPYC).", "a search of the pair's configurations, in all-electron Hartree–Fock in PySCF (2 atoms): 345 s on 16 vCPUs (AMD EPYC).", "all-electron runs of a free atom in PySCF, from each high-spin filling of its s and d orbitals: r²SCAN, LDA, PBE0, ωB97M-V, Hartree–Fock, MP2 and CCSD(T) (1 atoms): 222 s on 16 vCPUs (Intel Xeon).", "all-electron r²SCAN single points without spin in PySCF, of the pair and its atoms (2 atoms): 28 s on 16 vCPUs (AMD EPYC)."]}